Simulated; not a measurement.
{"formula": "Ti3Ta2Nb7", "space_group": "Immm", "property": "relaxed structure and formation energy", "method": {"name": "r²SCAN", "program": "dft", "known_error": "On alloys and other crystals with few anions or none in our tests, it missed measured formation enthalpies by 0.05 eV per atom and volumes by 1.5% on average. Its competing phases and elements may have used any of our builds. Put on one zero, their energies agreed within 0.13 meV per atom in nine of ten, but about one magnetic run in fifty ended in another state."}, "notes": ["A learned potential took the relaxation's first steps, and DFT finished it. No distortion of lower symmetry was looked for, except any that an order of spins or orbitals brings, so the crystal may be unstable against one.", "The values with spin–orbit coupling rest on a further run, with no atom moved. All the others leave it out.", "The hull is built from a list of measured and predicted phases of these elements, in the same method. Most of those were relaxed by a learned potential and then loosely by DFT, which in a few left the potential's cell as it was.", "In our tests the cohesive energies of 22 transition metals missed by 0.4 eV per atom on average, and a compound carries its elements' errors in proportion.", "The states at the Fermi level are averaged over about 0.1 eV.", "A label such as Ti1 counts that element's sites, in the structure's order.", "The formation energy is relative to ω-Ti (lower in r²SCAN than its usual form), bcc Ta and bcc Nb.", "Our list of phases has no other structure of this formula, so none was compared."], "values": {"formation_energy_eV_per_atom": 0.04, "energy_above_hull_meV_per_atom": 43, "cohesive_energy_eV_per_atom": 6.21, "band_gap_eV": 0.0, "states_at_fermi_level_per_eV_per_atom": 1.47, "unenhanced_sommerfeld_coefficient_mJ_per_K2_per_mol_of_atoms": 3.47, "density_g_per_cm3": 9.0, "volume_Å3_per_atom": 17.77, "magnetic_order": "none", "formation_energy_with_spin_orbit_eV_per_atom": 0.038, "band_gap_with_spin_orbit_eV": 0.0, "states_at_fermi_level_with_spin_orbit_per_eV_per_atom": 1.48, "dimensions_of_bonding": 3, "is_polar": false, "nearest_neighbours_Å": {"Nb–Nb": 2.78, "Ta–Nb": 2.79, "Ti–Nb": 2.86}, "neighbours": {"Ti1": "12 Nb (8 at 2.87 and 4 at 3.25 Å) and 2 Ti at 3.29 Å", "Ti2": "8 Nb (4 at 2.86, 2 at 3.24 and 2 at 3.27 Å), 4 Ta at 2.87 Å and 2 Ti at 3.29 Å", "Ta": "8 Nb (4 at 2.79 to 2.80 and 4 at 3.30 to 3.33 Å), 4 Ti at 2.87 Å and 2 Ta at 3.29 Å", "Nb1": "10 Nb (4 at 2.78, 2 at 3.29 and 4 at 3.32 Å) and 4 Ti at 2.87 Å", "Nb2": "2 Ta at 2.80 Å, 4 Ti (2 at 2.87 and 2 at 3.24 Å) and 8 Nb (4 at 2.87, 2 at 3.29 and 2 at 3.32 Å)", "Nb3": "4 Ta (2 at 2.79 and 2 at 3.30 Å), 4 Ti (2 at 2.86 and 2 at 3.27 Å) and 6 Nb (4 at 2.87 and 2 at 3.29 Å)", "Nb4": "8 Nb (2 at 2.78, 4 at 2.87 and 2 at 3.29 Å), 4 Ti (2 at 2.86 and 2 at 3.25 Å) and 2 Ta at 3.33 Å"}, "lowest_mixture_of_other_formulas": [{"formula": "Ta3Nb13", "space_group": "Amm2", "share_of_atoms": 0.627, "formation_energy_eV_per_atom": -0.003, "structure_is_from": "Alexandria"}, {"formula": "Ti", "share_of_atoms": 0.25}, {"formula": "Ta2Nb3", "space_group": "C2/m", "share_of_atoms": 0.122, "formation_energy_eV_per_atom": -0.005, "structure_is_by_analogy": true}], "energy_above_that_mixture_meV_per_atom": 43}, "structure": {"cell": {"a": 3.291, "b": 4.698, "c": 27.587}, "sites": [["Ti", "2a", 0, 0, 0], ["Ti", "4i", 0, 0, 0.3338], ["Ta", "4i", 0, 0, 0.167], ["Nb", "2c", 0.5, 0.5, 0], ["Nb", "4j", 0.5, 0, 0.0851], ["Nb", "4j", 0.5, 0, 0.2488], ["Nb", "4j", 0.5, 0, 0.4186]], "relaxed_in": "r²SCAN", "before_relaxation": {"source": "a calculated one from the Alexandria database", "space_group": "Immm", "cell": {"a": 3.309, "b": 4.711, "c": 27.618}, "sites": [["Ti", "2a", 0, 0, 0], ["Ti", "4i", 0, 0, 0.3339], ["Ta", "4i", 0, 0, 0.1671], ["Nb", "2c", 0.5, 0.5, 0], ["Nb", "4j", 0.5, 0, 0.085], ["Nb", "4j", 0.5, 0, 0.2491], ["Nb", "4j", 0.5, 0, 0.4183]]}}, "notes_on_the_results": {"notes": ["The relaxed crystal is itself among the listed phases, one from Alexandria.", "No lower state came from starting with parallel or opposed spins."]}, "run_times": {"relaxation_and_ground_state": ["The learned potential PET-MAD, first guess at the structure, which DFT may not use (12 atoms): 17 s on 4 vCPUs (AMD EPYC).", "r²SCAN single point, 17 runs (12 atoms): from 15 s (192 k-points, light settings) to 38 s (192 k-points, spin-polarised, light settings) on 4 vCPUs (AMD EPYC), summing to 7.9 min.", "r²SCAN single point, 5 runs: from 10 s (12 atoms, 480 k-points) to 99 s (24 atoms, 144 k-points, spin-polarised, light settings) on 16 vCPUs (AMD EPYC), summing to 3.8 min.", "r²SCAN relaxation, 2 runs (12 atoms): 15 s (192 k-points, 6 steps) and 25 s (480 k-points, 4 steps) on 16 vCPUs (AMD EPYC).", "r²SCAN single point with band energies (12 atoms, 240 k-points, bands at 174 k-points): 15 s on 16 vCPUs (AMD EPYC).", "r²SCAN single point with density of states (12 atoms, 120 k-points, 960-point k-mesh for the density of states): 12 s on 16 vCPUs (AMD EPYC).", "r²SCAN+SOC single point with density of states (12 atoms, 120 k-points, 960-point k-mesh for the density of states): 46 s on 16 vCPUs (AMD EPYC).", "Together these used 2.1 vCPU-hours."]}}